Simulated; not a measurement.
{"formula": "K2BaZn3F12", "space_group": "R-3m", "property": "electric field gradients and quadrupole couplings", "method": {"name": "r²SCAN", "program": "dft", "known_error": "In our tests on 74 crystals, none a known magnet or with a U, 83 quadrupole couplings lay typically 10% from the measured ones, but small ones can be far off, and in four salts with nearly degenerate d orbitals Fe's Mössbauer splittings were mostly 1.6 to 3 times too large."}, "notes": ["The gradients are for atoms at rest. Vzz is the tensor's principal value of largest size. A coupling is the size of eQVzz/h, for the isotope's tabulated quadrupole moment Q (Stone, IAEA, INDC(NDS)-0833, 2021). A site's number counts its element's sites in the structure's order.", "The gradients are those of the magnetic state, whose order, uneven filling of the orbitals or slight distortion can give a site a gradient or an asymmetry that the structure's symmetry forbids. Where it makes a site's atoms differ, the largest is given. An NQR line leaves out the hyperfine field of that order, which would split it.", "The remaining notes are on the crystal's structure and ground state.", "Without a U, r²SCAN can turn an insulating oxide or halide with moments into a metal.", "r²SCAN can give a metal moments that are too large, or that the real one lacks, and can choose the wrong order."], "caution": "Some of these results are doubtful; see the notes after them.", "structure": {"cell": {"a": 7.492, "c": 16.746}, "sites": [["K", "6c", 0, 0, 0.388], ["Ba", "3a", 0, 0, 0], ["Zn", "9d", 0.5, 0, 0.5], ["F", "18h", 0.1275, 0.8725, 0.1418], ["F", "18h", 0.1389, 0.8611, 0.7239]], "relaxed_in": "r²SCAN", "starting_structure": "a calculated one from the Alexandria database"}, "values": {"sites": {"K": {"Vzz_1e21_V_per_m2": -0.89, "asymmetry": 0.0, "isotope": "39K", "quadrupole_coupling_size_MHz": 1.3, "highest_NQR_line_MHz": 0.652}, "Ba": {"Vzz_1e21_V_per_m2": 6.19, "asymmetry": 0.0, "isotope": "137Ba", "quadrupole_coupling_size_MHz": 35.3, "highest_NQR_line_MHz": 17.7}, "Zn": {"Vzz_1e21_V_per_m2": 3.07, "asymmetry": 0.45, "Vzz_axis": "at 12° to its shortest bond (to F)", "isotope": "67Zn", "quadrupole_coupling_size_MHz": 9.07, "highest_NQR_line_MHz": 2.62}, "F1": {"Vzz_1e21_V_per_m2": 11.4, "asymmetry": 0.19}, "F2": {"Vzz_1e21_V_per_m2": 14.8, "asymmetry": 0.06}}}, "ground_state": {"method": "r²SCAN", "program": "dft", "energy_above_hull_meV_per_atom": 32, "magnetic_order": "ferromagnetic", "kind_of_order_is_decided_in_this_method": false}, "notes_on_the_results": {"notes": ["At K, Ba, F1 and F2, a coarser mesh of k-points may change the gradient by up to a quarter, or by 0.04 × 10²¹ V/m² where it is small.", "The remaining notes are on the crystal's structure and ground state.", "The magnetic order is undecided, since the lowest states are too close to rank with confidence."]}, "run_times": {"this_property": ["r²SCAN single point with electric field gradients, 2 runs (18 atoms, spin-polarised): 38 s (7×7×7 k-mesh) and 53 s (9×9×9 k-mesh) on 16 vCPUs (Intel Xeon)."]}}